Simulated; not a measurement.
{"material": "amorphous SiO₂/largely crystalline HfO₂ with an oxide layer of 75% Ra and 25% Y", "family": "dipole layers between amorphous silica and largely crystalline hafnia", "design": {"dopant": "Ra", "codopant": "Y", "share": 25}, "added_cations_1e14_per_cm2": {"Ra": 5.44, "Y": 1.81}, "method": "Learned potentials made this structure. NEP89 quenched the two films, and PET-MAD relaxed them, and then, with every mass set to 25 u, melted the middle of the stack at 5000 K, held it at 3200 K for 4.5 ps, cooled it to 1400 K in 9 ps and then to 100 K, and relaxed it. r²SCAN at 500 eV (PAW, Γ point, dipole correction) then relaxed it for up to 12 steps, towards 0.12 eV/Å. Atoms tagged 0 stayed where the potentials put them, and those tagged 2 moved as one body. The undoped stacks' and crystalline oxides' values were calculated beforehand in the DFT code, with the same PAW files. A threshold shift is the vacuum step of a blank, which is the same stack with a layer of HfO₂, less this stack's.", "check_against_measurements": "This method missed its check: for six elements, differences between mean shifts were 0.32 V off, where 0.25 was allowed and predicting no change gives 0.44. That supports a large change's direction, and not its size. The other quantities are unchecked. No measured shift was compared for Ra. Measured with Y alone, in other stacks: −0.14 V for 0.1 nm of its oxide, and −0.22 V for 0.7 nm (Zheng et al., IEEE Transactions on Electron Devices, 2022).", "limits": "There is no silicon channel, gate metal or fixed charge, and the layer was put at the interface by hand. The potentials have no explicit long-range electrostatics. PET-MAD's energies favour large dipoles more than r²SCAN's do, so it probably exaggerates differences between layers. The slab's free faces can set its gap. The melt's height is fixed by an assumed volume for each oxide, which the added thickness mostly repeats.", "note": "This is one small glass. Its step scatters from glass to glass by 0.6 to 1.2 V, depending on the layer, so only the mean of many is a prediction. A state's shares are as the DFT code divides it among the atoms, and another division would give other shares.", "zero_of_the_shifts": "The blank only adds HfO₂ to HfO₂, which should shift nothing, yet its vacuum step lies 0.26 ± 0.05 V from that of the stack with no layer, for an unknown cause. So the zero of these shifts is unsure by about that much, and those from the blank were mostly more negative than the measured ones.", "threshold_shift_of_all_cells_V": {"mean": -0.952, "standard_error": 0.089, "cells": 128, "mean_from_the_stack_with_no_layer": -0.687}, "r2SCAN": {"vacuum_step_hafnia_less_silica_eV": -1.305, "slab_gap_eV": 3.907, "highest_filled_state_shares": {"O": 0.89, "Si": 0.0, "Hf": 0.01, "Ra": 0.08, "Y": 0.02}, "lowest_empty_state_shares": {"O": 0.56, "Si": 0.03, "Hf": 0.18, "Ra": 0.2, "Y": 0.02}, "threshold_shift_V": -0.618, "largest_force_left_eV_per_angstrom": 1.442, "dopants": {"Ra": {"effective_coordination_number": 4.67, "oxygen_bond_angstrom": 2.723, "share_of_its_oxygens_on_Si": 0.43, "share_of_its_oxygens_on_Hf": 0.48}, "Y": {"effective_coordination_number": 4.9, "oxygen_bond_angstrom": 2.224, "share_of_its_oxygens_on_Si": 0.33, "share_of_its_oxygens_on_Hf": 0.44}}, "Si_O_Si_bridges": 45, "oxygens_on_one_Si": 6, "O_O_bonds": 0}, "structure_from_the_learned_potentials": {"cell_angstrom": [10.5, 10.5, 30.0], "elements": "O O O O O Si O Si O O O O Si O Si O Si O Si O O O O Si O Si Si Si O Si O O O Si O Si Si O Si Si O O Si O O Si O Si O O O O O O O Si Si O O O O Si O O O O O O Si O O Si O O O O Hf O Hf Hf Hf Hf O O O O O O O Hf O O O O O O Hf O Hf Hf O O O O O O Hf O O O O Hf O Hf O O O Hf O Hf O O O O Hf O O O O O Hf Hf Hf O O Hf Hf O O Hf O Hf Hf Hf O Ra Ra Ra O O Y Ra O O O O Ra O Ra O Y", "tags": "11101000101010011001111111101001000111111101001000110011101000000100001011211122222121222121112122121111212211212121222222112212221211111211211211111111111111111", "positions_angstrom": [[4.29, 1.838, 10.323], [2.582, 7.794, 10.022], [5.434, 3.567, 11.913], [7.817, 4.798, 8.088], [0.368, 3.958, 12.177], [1.522, 1.25, 6.337], [5.402, 3.393, 7.831], [4.64, 0.647, 6.468], [6.555, 0.52, 12.603], [2.52, 8.545, 5.517], [4.072, 4.441, 9.904], [1.077, 5.396, 6.818], [4.451, 0.448, 9.535], [9.558, 6.74, 8.049], [8.636, 4.002, 6.932], [9.742, 1.065, 9.749], [2.136, 6.8, 11.196], [3.071, 0.876, 6.223], [10.462, 2.067, 8.69], [4.581, 9.357, 12.916], [1.097, 7.574, 12.206], [7.682, 6.794, 9.955], [8.044, 0.956, 14.743], [0.346, 4.412, 10.597], [7.316, 3.102, 13.482], [10.243, 8.424, 12.541], [5.803, 9.694, 11.945], [1.106, 8.886, 6.234], [9.399, 4.959, 10.15], [4.436, 5.568, 5.836], [0.708, 10.421, 5.774], [0.718, 3.121, 9.717], [4.964, 9.688, 5.834], [10.241, 6.297, 6.63], [1.336, 2.779, 5.731], [7.724, 1.483, 13.283], [4.139, 3.271, 11.022], [8.947, 1.472, 12.232], [6.32, 4.34, 13.011], [10.09, 0.771, 11.328], [3.361, 6.292, 12.068], [1.395, 5.598, 10.411], [2.011, 4.146, 6.364], [10.08, 9.668, 11.506], [1.316, 8.785, 7.861], [4.153, 4.334, 8.316], [2.877, 3.21, 12.004], [5.995, 3.208, 6.306], [0.04, 7.7, 5.852], [4.352, 5.691, 7.456], [9.058, 7.326, 12.222], [10.252, 8.835, 14.089], [7.597, 3.036, 6.201], [9.241, 5.176, 5.962], [3.009, 10.228, 9.41], [1.446, 2.8, 12.645], [7.627, 6.995, 11.564], [9.753, 3.099, 7.673], [6.638, 8.246, 11.978], [5.626, 4.54, 5.442], [3.855, 8.33, 7.756], [4.02, 8.399, 6.126], [4.667, 7.1, 5.39], [5.421, 1.825, 5.702], [1.115, 1.322, 7.882], [5.482, 10.027, 10.4], [2.792, 3.655, 7.717], [5.012, 0.698, 8.052], [2.661, 8.774, 8.778], [3.067, 4.83, 5.322], [5.517, 4.939, 14.265], [8.626, 5.834, 9.017], [2.255, 0.217, 20.903], [0.847, 2.534, 19.556], [2.244, 1.978, 24.677], [2.246, 5.137, 20.87], [3.981, 9.31, 20.577], [5.776, 8.266, 20.7], [7.494, 8.375, 24.25], [2.242, 5.789, 23.155], [0.493, 8.376, 24.253], [0.494, 3.125, 24.252], [7.494, 6.902, 22.862], [9.28, 0.287, 20.991], [0.493, 9.627, 22.668], [0.437, 0.045, 18.848], [0.494, 1.654, 22.862], [5.744, 7.23, 24.676], [0.494, 4.377, 22.669], [5.799, 6.834, 19.154], [9.241, 9.669, 24.623], [2.349, 6.471, 17.305], [3.247, 7.398, 14.905], [7.49, 5.46, 18.943], [9.242, 1.978, 24.676], [8.99, 3.074, 20.289], [3.994, 8.375, 24.253], [7.492, 1.653, 22.862], [5.578, 1.428, 19.085], [5.743, 5.789, 23.154], [4.17, 5.325, 19.017], [3.641, 2.58, 19.458], [5.76, 5.534, 21.026], [7.489, 8.116, 18.887], [2.243, 7.229, 24.678], [9.224, 8.272, 20.64], [5.742, 0.54, 23.152], [9.243, 7.228, 24.677], [5.685, 0.299, 20.98], [2.228, 8.126, 20.841], [3.991, 4.375, 22.671], [0.505, 9.281, 20.543], [7.493, 9.626, 22.666], [2.168, 6.661, 19.271], [3.991, 9.625, 22.669], [5.241, 9.665, 15.994], [2.241, 9.67, 24.626], [2.242, 0.54, 23.153], [0.494, 6.903, 22.863], [9.243, 0.54, 23.151], [5.743, 1.979, 24.677], [5.742, 4.421, 24.628], [7.005, 5.678, 12.316], [9.237, 5.54, 21.015], [7.493, 3.125, 24.253], [3.993, 1.653, 22.863], [2.376, 1.489, 16.978], [3.993, 6.902, 22.866], [7.491, 4.376, 22.669], [2.24, 4.42, 24.629], [7.504, 4.37, 20.621], [9.244, 5.79, 23.153], [7.499, 9.454, 20.526], [0.373, 5.372, 18.979], [6.004, 3.049, 20.271], [2.245, 1.17, 18.917], [4.186, 4.152, 20.578], [9.243, 4.418, 24.626], [0.572, 7.917, 18.951], [9.445, 1.438, 19.186], [5.744, 9.671, 24.625], [0.319, 4.194, 20.543], [9.28, 6.867, 18.973], [3.993, 3.125, 24.253], [3.92, 7.873, 19.035], [0.753, 6.604, 15.209], [7.657, 9.186, 16.451], [3.491, 4.004, 16.779], [4.052, 0.028, 18.876], [7.482, 0.467, 19.007], [3.962, 8.138, 16.792], [7.624, 4.004, 16.545], [5.676, 6.917, 17.161], [9.248, 2.079, 17.351], [9.207, 6.857, 17.014], [0.977, 1.362, 11.963], [0.195, 0.913, 15.485], [1.578, 2.698, 14.228], [4.44, 0.988, 14.673], [5.672, 2.385, 17.337], [4.661, 7.097, 13.448]]}, "structure_after_r2SCAN": {"cell_angstrom": [10.5, 10.5, 30.0], "elements": "O O O O O Si O Si O O O O Si O Si O Si O Si O O O O Si O Si Si Si O Si O O O Si O Si Si O Si Si O O Si O O Si O Si O O O O O O O Si Si O O O O Si O O O O O O Si O O Si O O O O Hf O Hf Hf Hf Hf O O O O O O O Hf O O O O O O Hf O Hf Hf O O O O O O Hf O O O O Hf O Hf O O O Hf O Hf O O O O Hf O O O O O Hf Hf Hf O O Hf Hf O O Hf O Hf Hf Hf O Ra Ra Ra O O Y Ra O O O O Ra O Ra O Y", "tags": "11101000101010011001111111101001000111111101001000110011101000000100001011211122222121222121112122121111212211212121222222112212221211111211211211111111111111111", "positions_angstrom": [[4.14, 1.876, 10.226], [2.552, 7.778, 9.997], [5.362, 3.476, 11.825], [7.817, 4.798, 8.088], [0.301, 3.998, 12.195], [1.522, 1.25, 6.337], [5.402, 3.393, 7.831], [4.64, 0.647, 6.468], [6.449, 0.433, 12.753], [2.52, 8.545, 5.517], [3.998, 4.463, 9.895], [1.077, 5.396, 6.818], [4.42, 0.472, 9.524], [9.558, 6.74, 8.049], [8.636, 4.002, 6.932], [9.823, 0.932, 9.67], [2.092, 6.813, 11.199], [3.071, 0.876, 6.223], [10.462, 2.067, 8.69], [4.447, 9.308, 12.794], [0.99, 7.613, 12.116], [7.594, 6.774, 9.868], [8.409, 1.022, 14.508], [0.314, 4.424, 10.611], [7.149, 3.068, 13.499], [10.086, 8.291, 12.569], [5.73, 9.674, 11.935], [1.106, 8.886, 6.234], [9.374, 4.97, 10.153], [4.436, 5.568, 5.836], [0.708, 10.421, 5.774], [0.666, 3.107, 9.753], [4.964, 9.688, 5.834], [10.241, 6.297, 6.63], [1.336, 2.779, 5.731], [7.677, 1.494, 13.158], [4.015, 3.271, 10.997], [8.599, 1.64, 11.791], [6.192, 4.307, 12.92], [9.904, 0.768, 11.311], [3.264, 6.31, 12.119], [1.369, 5.593, 10.396], [2.011, 4.146, 6.364], [9.843, 9.705, 11.756], [1.316, 8.785, 7.861], [4.153, 4.334, 8.316], [2.753, 3.158, 11.976], [5.995, 3.208, 6.306], [0.04, 7.7, 5.852], [4.352, 5.691, 7.456], [8.949, 7.219, 12.102], [10.024, 8.426, 14.164], [7.597, 3.036, 6.201], [9.241, 5.176, 5.962], [2.997, 10.221, 9.4], [1.336, 2.804, 12.673], [7.498, 6.947, 11.479], [9.753, 3.099, 7.673], [6.561, 8.225, 11.908], [5.626, 4.54, 5.442], [3.855, 8.33, 7.756], [4.02, 8.399, 6.126], [4.667, 7.1, 5.39], [5.421, 1.825, 5.702], [1.115, 1.322, 7.882], [5.478, 10.123, 10.409], [2.792, 3.655, 7.717], [5.012, 0.698, 8.052], [2.661, 8.774, 8.778], [3.067, 4.83, 5.322], [5.321, 4.929, 14.097], [8.626, 5.834, 9.017], [2.514, -0.982, 20.705], [1.086, 1.36, 19.414], [2.462, 0.764, 24.474], [2.463, 3.966, 20.682], [4.196, 8.158, 20.392], [6.018, 7.104, 20.514], [7.712, 7.162, 24.047], [2.46, 4.575, 22.952], [0.712, 7.163, 24.05], [0.712, 1.911, 24.049], [7.712, 5.689, 22.659], [9.509, -0.9, 20.814], [0.711, 8.413, 22.465], [0.705, -1.118, 18.675], [0.712, 0.44, 22.66], [5.963, 6.017, 24.473], [0.712, 3.163, 22.467], [6.015, 5.695, 18.95], [9.46, 8.456, 24.42], [2.634, 5.585, 17.076], [3.124, 7.275, 15.008], [7.708, 4.34, 18.745], [9.461, 0.764, 24.473], [9.206, 1.941, 20.025], [4.212, 7.162, 24.05], [7.711, 0.439, 22.659], [5.808, 0.297, 18.908], [5.961, 4.575, 22.951], [4.341, 4.151, 18.789], [3.916, 1.29, 19.429], [5.967, 4.37, 20.822], [7.696, 6.986, 18.646], [2.461, 6.015, 24.476], [9.429, 7.105, 20.42], [5.96, -0.674, 22.949], [9.461, 6.015, 24.475], [5.869, -0.886, 20.783], [2.426, 6.932, 20.661], [4.209, 3.161, 22.468], [0.733, 8.111, 20.337], [7.711, 8.412, 22.463], [2.382, 5.51, 19.047], [4.21, 8.412, 22.466], [5.649, 8.308, 15.357], [2.459, 8.457, 24.424], [2.461, -0.674, 22.95], [0.712, 5.69, 22.66], [9.462, -0.673, 22.948], [5.961, 0.766, 24.474], [5.961, 3.207, 24.426], [6.928, 5.596, 12.194], [9.458, 4.37, 20.832], [7.711, 1.911, 24.05], [4.212, 0.439, 22.66], [2.627, 0.382, 16.787], [4.211, 5.688, 22.663], [7.709, 3.162, 22.466], [2.458, 3.206, 24.426], [7.73, 3.225, 20.406], [9.462, 4.576, 22.95], [7.722, 8.285, 20.297], [0.595, 4.228, 18.775], [6.255, 1.911, 20.073], [2.479, 0.044, 18.684], [4.396, 2.99, 20.341], [9.461, 3.205, 24.423], [0.786, 6.763, 18.761], [9.695, 0.26, 18.998], [5.962, 8.457, 24.423], [0.54, 3.038, 20.326], [9.494, 5.729, 18.739], [4.212, 1.911, 24.051], [4.138, 6.703, 18.948], [0.963, 5.924, 14.886], [8.069, 8.049, 16.134], [4.054, 3.674, 16.178], [4.3, -1.218, 18.534], [7.714, -0.691, 18.836], [4.157, 7.432, 16.802], [8.084, 2.806, 16.317], [5.694, 5.856, 17.014], [9.549, 0.888, 17.194], [9.428, 5.753, 16.794], [0.719, 1.377, 12.084], [0.516, 0.315, 15.155], [1.49, 2.772, 14.254], [4.683, 0.204, 15.132], [5.959, 1.21, 17.19], [4.602, 7.157, 13.565]]}, "run_times": ["melt and quench of 2 cells with the learned potential PET-MAD, 64 runs (161 atoms): 4,298 to 8,013 s each on 4 vCPUs (AMD EPYC).", "r²SCAN relaxation, 128 runs (161 atoms): 317 to 2,439 s each on 16 vCPUs (AMD EPYC, Intel Xeon).", "HSE06 single point, 4 runs (161 atoms): 705 to 939 s each on 16 vCPUs (AMD EPYC, Intel Xeon)."]}